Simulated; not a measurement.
{"fragment": "WO2", "formula": "WO2", "face": "tetragonal WSi₂(112)", "about": "Part of a network of reactions for the thermal atomic layer deposition of WSi2 on itself. The slab was cut from the crystal at rev-vdW-DF2's lattice (a = 3.226, c = 7.858 Å), and is 8.4 Å thick, with its lowest 57% of atoms held and Si outermost. In rev-vdW-DF2 it had the lowest surface energy of 19 endings of 9 low-index faces that aren't polar, each in its smallest cell, at chemical potentials midway between those of the film's equilibria with its two neighbouring solids. In rev-vdW-DF2's tests of this slab with Cl, CO and an adatom, a finer k-mesh than the energies' moved an energy of adsorption by up to 0.005 eV (0.3%), a wider cell (where the site was the same) by 0.04 eV (2.4%), and more held layers by 0.09 eV (5.5%), where the percentages are of those energies' mean size. Its outer atoms shift off their symmetric places, in patterns that lie within 0.02 eV a cell of one another. The film is taken to be this form of the crystal, though it may grow in another, or be amorphous.", "method": "Plane-wave PAW DFT. rev-vdW-DF2 made the structures and vibrations, from starts that learned potentials proposed, and r²SCAN+rVV10, optB88-vdW and RPBE are single points on those structures. optB88-vdW is close kin to rev-vdW-DF2, so their agreement shows little, and RPBE has no dispersion, so it binds large fragments too weakly. A star marks what is adsorbed. Each fragment is alone in its cell on a clean face, where a film that grows is crowded and rough. Energies are electronic, with no zero-point energy unless they say so. The slab is W24Si60, with its lowest 48 atoms held, in a cell of 1.24 nm² by 25 Å, with a dipole correction. Its k-mesh is 2×2 shifted for structures and 3×3 for energies, which are extrapolated from a Gaussian smearing of 0.2 eV. Each energy had a search for lower electronic states. rev-vdW-DF2's also tested for a magnet, and the other methods have spin only where it found one. Free molecules and solids were relaxed in rev-vdW-DF2 too, in cells and meshes of their own, and each method has one cutoff for them and the slab. Atoms count as bonded within 1.22 times the sum of their covalent radii plus 0.1 Å, and hollows of different stacking aren't told apart. Wavenumbers are with the slab held still, so by the reduced mass the stretch of a bond to one of its atoms is too low, by up to about half where that atom is much the lighter.", "search": "The learned potential PET-MAD relaxed 112 starts, which were made by docking it at random sites. It then tried 64 changes to the lowest. Another learned potential relaxed 144 more starts. DFT relaxed 5 of the proposed structures.", "known_errors": ["Against 9 binding energies of H, O and small molecules on Ru, Rh and Ir, derived from measurements, the mean absolute error was 0.33 eV (29% of the mean size) in rev-vdW-DF2, 0.49 (43%) in r²SCAN+rVV10, 0.33 (29%) in optB88-vdW and 0.29 (25%) in RPBE. In rev-vdW-DF2, all of them were too strong. RPBE's error is mostly that of NH₃ and two alkanes, which it binds too weakly or not at all. In rev-vdW-DF2, 7 differences between them of over 0.2 eV (0.61 on average) were 25% off, and 100% had the right sign. So rev-vdW-DF2 missed our pass mark (0.2 eV and 25%, with differences under 50% off and 85% right in sign). Trends between faces are barely tested. No measured case had a halogen, a precursor or a large ligand, or was on Mo or a compound.", "In all 26 whole reactions that were checked against tabulated enthalpies (of metal halides, carbonyls and RuO₄), all four methods put the way from the gaseous precursor to the film too far uphill, by a mean 1.6 to 1.9 eV a molecule (47% to 57% of the mean size). Their spread doesn't show this error, and how it's shared among the steps is unknown.", "A random 75 early fragments were searched again, about three times as hard and from another seed. In rev-vdW-DF2 that found a state over 0.1 eV lower (3% of a mean formation energy) in 6 of them, by at most 0.8 eV. The larger ones among them had had about 50 to 65 starts on PET-MAD, where later ones have 112."], "first_starts_that_became_something_else_on_PET-MAD": {"WO* + O*": 1}, "adsorption_energy_eV": {"reaction": "WO2(g) → WO2*", "rev-vdW-DF2": -5.9, "r²SCAN+rVV10": -6.46, "optB88-vdW": -5.79, "RPBE": -4.9, "range": "1.56 eV, 27% of their mean size (0.67 eV without RPBE)", "signs": "agree"}, "formation_energy_eV": {"reaction": "W(solid) + 2 H2O(g) → WO2* + 2 H2(g)", "rev-vdW-DF2": -1.58, "r²SCAN+rVV10": -1.68, "optB88-vdW": -1.78, "RPBE": -1.11, "range": "0.67 eV, 44% of their mean size (0.20 eV without RPBE)", "signs": "agree"}, "desorption": {"about": "Whole, by detailed balance with an ideal gas, assuming that every collision sticks with no barrier, on 15 sites a nm². It may react sooner. The adsorbate's atoms vibrate harmonically on a rigid slab, with imaginary modes and those under 50 cm⁻¹ raised to that, which understates the entropy of what is loosely bound.", "°C": [200, 300, 400], "rev-vdW-DF2_zero_point_change_on_adsorbing_eV": 0.04, "free_energy_of_adsorption_at_10_Pa_eV": {"rev-vdW-DF2": [-4.48, -4.2, -3.92], "r²SCAN+rVV10": [-5.04, -4.76, -4.48], "optB88-vdW": [-4.38, -4.09, -3.81], "RPBE": [-3.48, -3.2, -2.92]}, "log10_rate_constant_per_s": {"rev-vdW-DF2": [-44.0, -33.2, -25.7], "r²SCAN+rVV10": [-50.0, -38.1, -29.8], "optB88-vdW": [-42.9, -32.3, -24.9], "RPBE": [-33.3, -24.4, -18.2], "range": [16.7, 13.7, 11.6], "range_without_RPBE": [7.1, 5.8, 4.9]}}, "in_rev-vdW-DF2": {"bonded": "W to 5 Si and 2 W; O to 1 Si (×2)", "bonds_to_the_slab_Å": {"W1–Si(s)": [2.56, 2.58, 2.59, 2.81, 2.82], "W1–W(s)": [3.29, 3.31], "O2–Si(s)": [1.74], "O3–Si(s)": [1.74]}, "own_bonds_Å": {"W1–O2": 1.89, "W1–O3": 1.89}, "bader_charge_e": -1.47, "bader_charges_e": {"W1": 1.11, "O2": -1.29, "O3": -1.29}, "work_function_eV": {"clean": 4.63, "with_it": 4.58}, "d_band_centre_of_the_bonded_atoms_when_clean_eV": -0.31, "largest_move_of_a_slab_atom_Å": 0.47, "wavenumbers_cm-1": "84 117 147 211 245 458 482 610 614", "poses_and_their_eV_above_it_on_the_structures_mesh": [["W to 5 Si and 2 W; O to 1 Si (×2)", 0.0], ["W to 3 Si and 1 W; O to 1 Si (×2)", 0.03], ["W to 5 Si and 2 W; O to 1 Si", 0.21], ["W to 5 Si; O to 1 Si", 0.87]], "structure_Å": "W1 0.00 0.00 0.78; O2 -1.58 0.74 1.49; O3 0.76 -1.58 1.48; Si(s) 0.08 0.06 -1.77; W(s) -0.70 2.51 -1.23; W(s) 2.54 -0.71 -1.23; Si(s) -1.57 -1.60 -0.53; Si(s) 1.65 1.64 -0.34; Si(s) -2.45 1.15 0.03; Si(s) 1.18 -2.45 0.04"}, "doubts": ["Some of these results are doubtful; see the notes after them."], "notes_on_the_results": {"doubts": ["It moves distant atoms of the slab by up to 0.41 Å, so its energy may include a change of the face itself."]}, "run_times": ["a search for a fragment's poses with the learned potential PET-MAD (87 atoms): 573 s on 16 vCPUs (AMD EPYC).", "relaxations with a learned potential, and not DFT (87 atoms): 13 s on one shared H100.", "rev-vdW-DF2 relaxation of a slab, 6 runs (84 to 87 atoms): 26 to 221 s each on 16 vCPUs (AMD EPYC).", "rev-vdW-DF2 single point on a slab, with a search for lower electronic states, 4 runs (84 to 87 atoms): 16 to 260 s each on 16 vCPUs (AMD EPYC).", "r²SCAN+rVV10 single point on a slab, with a search for lower electronic states, 2 runs (84 to 87 atoms): 82 to 129 s each on 16 vCPUs (AMD EPYC).", "optB88-vdW single point on a slab, with a search for lower electronic states, 2 runs (84 to 87 atoms): 29 to 35 s each on 16 vCPUs (AMD EPYC).", "RPBE single point on a slab, with a search for lower electronic states, 2 runs (84 to 87 atoms): 19 to 32 s each on 16 vCPUs (AMD EPYC).", "rev-vdW-DF2 force constants of an adsorbate by finite differences in the DFT code (87 atoms): 258 s on 16 vCPUs (AMD EPYC)."]}